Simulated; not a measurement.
{"formula": "Cs3ZnF5", "space_group": "I4/mcm", "property": "electric field gradients and quadrupole couplings", "method": {"name": "r²SCAN", "program": "dft", "known_error": "In our tests on 74 crystals, 83 quadrupole couplings of various elements lay typically 10% from the measured ones, and within 25% four times in five, though small ones can be far off."}, "notes": ["The gradients are for atoms at rest. Vzz is the tensor's principal value of largest size. A coupling is the size of eQVzz/h, for the isotope's tabulated quadrupole moment Q (Stone, IAEA, INDC(NDS)-0833, 2021). A site's number counts its element's sites in the structure's order.", "The remaining notes are on the crystal's structure and ground state.", "The gap of a halide in r²SCAN is typically 25 to 35% too narrow, by our tests."], "values": {"sites": {"Cs1": {"Vzz_1e21_V_per_m2": -4.15, "asymmetry": 0.0, "isotope": "133Cs", "quadrupole_coupling_size_MHz": 0.344, "highest_NQR_line_MHz": 0.074}, "Cs2": {"Vzz_1e21_V_per_m2": -8.12, "asymmetry": 0.33, "isotope": "133Cs", "quadrupole_coupling_size_MHz": 0.673, "highest_NQR_line_MHz": 0.143}, "Zn": {"Vzz_1e21_V_per_m2": -1.16, "asymmetry": 0.0, "Vzz_axis": "along c", "isotope": "67Zn", "quadrupole_coupling_size_MHz": 3.42, "highest_NQR_line_MHz": 1.03}, "F1": {"Vzz_1e21_V_per_m2": 0.9, "asymmetry": 0.0}, "F2": {"Vzz_1e21_V_per_m2": 7.14, "asymmetry": 0.05}}}, "structure": {"cell": {"a": 7.97, "c": 12.597}, "sites": [["Cs", "4a", 0, 0, 0.25], ["Cs", "8h", 0.1761, 0.6761, 0], ["Zn", "4b", 0, 0.5, 0.25], ["F", "4c", 0, 0, 0], ["F", "16l", 0.1344, 0.6344, 0.3404]], "relaxed_in": "r²SCAN", "starting_structure": "a calculated one from the Alexandria database"}, "ground_state": {"method": "r²SCAN", "program": "dft", "energy_above_hull_meV_per_atom": 16, "magnetic_order": "none"}, "run_times": {"this_property": ["r²SCAN single point with electric field gradients (18 atoms, 5×5×5 k-mesh): 22 s on 4 vCPUs (Intel Xeon)."]}}